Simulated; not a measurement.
{"formula": "Cs3Bi2Br9", "space_group": "P-3m1", "property": "point defect", "of": {"defect": "Mg on Bi's site"}, "method": {"name": "r²SCAN+rVV10 supercell at one k-point, searched from several starting structures in PBEsol, corrected for its size, and set against HSE06's band edges", "program": "VASP 6.6.1, with our DFT code for the band edges and the permittivity, and pydefect 0.10.1 for the correction", "known_error": "Twenty-four acceptors' levels were 0.26 eV from measured ones on average, and mostly too deep, and localised holes were up to 0.8 eV too deep; formation energies were 0.5 eV off for Schottky and Frenkel pairs, nearly all in halides, and a like calculation of neutral oxygen vacancies was 0.8 eV off."}, "notes": ["Only the nearest neighbours are listed, so longer bonds may be left out. In such a compound of Bi, HSE06's gap may be too wide as well as too narrow, and the levels' depths err with it. The edges' error also passes into the formation energies of charged states, and of those with a shallow or localised carrier.", "The remaining notes are on the crystal's structure and ground state.", "Without spin–orbit coupling, the gap in r²SCAN+rVV10 of a compound of Pb, Bi or Po can be far wider than the real one, as it is in PbTe and Bi₂Te₃.", "With spin–orbit coupling a gap in r²SCAN+rVV10 is usually too narrow, so it needn't be nearer the real one than the gap without."], "caution": "Some of these results are doubtful; see the notes after them.", "values": {"host_band_gap_eV": 3.13, "stable_charges": [0, -1], "further_charges_may_be_stable": true, "transition_levels": [{"charges": "0/-1", "above_valence_band_eV": 1.18, "below_conduction_band_eV": 1.96, "kind": "hole localised at the defect"}], "formation_energy_with_fermi_level_at_valence_band_top_eV": {"+1": 1.68, "0": 1.04, "-1": 2.22}, "formation_energy_with_fermi_level_in_mid_gap_eV": 0.65, "growth_for_these_energies": {"favours_the_defect": "most", "chemical_potentials_from_elements_at_0_K_eV": {"Mg": -3.14, "Bi": -0.36}, "in_equilibrium_with": ["Br₂ gas at 1000 K and 1 bar", "solid Cs₃BiBr₆ from OQMD", "solid CsMgBr₃ from the Materials Project"]}, "unpaired_electrons": {"0": 1, "-1": 0}, "capture_of_a_carrier": {"charge_before": 0, "captures": "electron", "zero_phonon_line_eV": 1.95, "relaxation_energy_eV": 1.36, "mean_phonon_energy_meV": 17, "huang_rhys_factor": 79.0, "classical_barrier_to_nonradiative_capture_eV": 0.07, "emission_peak_if_radiative_eV": null, "emission_width_at_300_K_eV": null}}, "structure": {"cell": {"a": 7.896, "c": 9.798}, "sites": [["Cs", "1a", 0, 0, 0], ["Cs", "2d", "1/3", "2/3", 0.336], ["Bi", "2d", "1/3", "2/3", 0.8068], ["Br", "3e", 0.5, 0, 0], ["Br", "6i", 0.1638, 0.8362, 0.6593]], "relaxed_in": "r²SCAN+rVV10", "starting_structure": "a measured one from the Crystallography Open Database"}, "ground_state": {"method": "r²SCAN+rVV10", "program": "our DFT code", "energy_above_hull_meV_per_atom": 0, "magnetic_order": "none"}, "notes_on_the_results": {"notes": ["Charges from +1 to −1 were calculated, in a supercell of 56 atoms whose images lie 9.8 Å apart. There, at one mean-value k-point, away from Γ, VASP relaxed ten defect structures with PBEsol, and then, with r²SCAN+rVV10, the best at each charge that the defect held. A relaxation stops, often at its first step in the second functional, once it is predicted to gain under 4 meV more in the first or 8 meV in the second, and that gain is counted. One that runs out of steps may have up to 50 meV left. The size correction (after Kumagai and Oba) uses a static permittivity taken as 9.5 to 9.7 by axis. In our DFT code's perturbation theory with r²SCAN a polar vibration is too near zero in frequency to fix the permittivity, and that vibration is taken as real and very soft.", "Aligned by the mean electrostatic potential, HSE06's valence-band top lies 0.24 eV below r²SCAN+rVV10's, and its conduction-band bottom 0.14 eV above r²SCAN+rVV10's, whose gap is 2.75 eV with the supercell's settings. These values leave out spin–orbit coupling, which narrows the ground state's gap by 0.85 eV. Unless it is said below, a deep level stays put while those edges move, so its depth changes by that edge's shift.", "At the level (0/−1) the hole is localised on a pair of Br that were 3.85 Å apart. Its energy is taken from the orbital that it empties, in the distorted cell with that orbital filled, since r²SCAN would spread it out, and moves with the valence-band top from r²SCAN to HSE06. It isn't known whether the defect can turn positive, since no starting structure put a second hole into the first one's distortion.", "At a charge of −1, it has 6 Br at 2.56 to 2.86 Å, where Bi had 6 Br at 2.73 to 2.96 Å. At a charge of 0 the defect has the localised hole. It is shared by two Br, which close from 3.85 to 2.99 Å and hold 48% of its orbital each.", "At a charge of +1 it or the atoms near it can rearrange, but the best such structure that was found misses being stable by 0.64 eV where it comes nearest: it has 5 Br at 2.49 to 2.74 Å, where Bi had 6 Br at 2.73 to 2.96 Å (of which 1 Br is now 3.67 Å away), and lies 0.4 Å off the site, and one Br atom has moved 2.7 Å off its site, and two Br have formed a bond of 2.49 Å.", "At a charge of 0 the defect can capture an electron from the conduction-band bottom, which frees 1.95 eV. The atoms then move, by 10.5 amu^½ Å in mass-weighted distance, and give 1.36 eV to phonons, so the emission peaks at 0.60 eV. Of that relaxation, 0.23 eV is the correction for the cell's size, mostly for the ions' polarisation beyond it. The motion and its forces are only those within the cell. By the forces that set off that motion, the phonons' mean energy is 17 meV, and so the Huang–Rhys factor is 79. That makes the band 0.36 eV wide at half its height in the cold, and 0.64 eV at 300 K. The two states' parabolas cross 0.07 eV up, which is the classical barrier to capture without light. Any error in HSE06's gap passes into these energies. Stiff modes rule the phonons' mean energy, so the Huang–Rhys factor is a lower bound. By these energies so much of what the capture frees goes to phonons that it would hardly give light, so its peak and width are only for information. In our tests in GaN, this method's emission peaks were 0.15 to 0.9 eV too low.", "At a charge of −1 at least one starting structure didn't settle, or rearranged the whole cell, and is left out.", "Whether the perfect crystal traps a hole as deeply isn't known.", "Br₂ is taken as no richer than at 1000 K and 1 bar, and all else is at 0 K. With the Fermi level less than 0.91 eV below the conduction-band bottom its energy is below zero, so it would form until it had pushed the Fermi level back.", "Another form of this crystal is 4 meV per atom lower, so this one may be unstable to a distortion that this supercell can't hold."]}, "run_times": {"this_property": ["Our DFT code, r²SCAN single point, 2 runs (14 atoms): 8 s (18 k-points) and 23 s (100 k-points) on 4 vCPUs (AMD EPYC).", "Our DFT code, r²SCAN single point with band energies (14 atoms, 18 k-points, bands at 45 k-points): 11 s on 16 vCPUs (AMD EPYC).", "Our DFT code, r²SCAN single point with band energies (14 atoms, 18 k-points, bands at 15 k-points): 18 s on 4 vCPUs (AMD EPYC).", "Our DFT code, HSE06 single point with band energies (14 atoms, 18 k-points, bands at 2 k-points): 85 s on 16 vCPUs (Intel Xeon).", "Our DFT code, r²SCAN single point with band energies (14 atoms, 36 k-points, bands at 4 k-points): 14 s on 4 vCPUs (Intel Xeon).", "Our DFT code, r²SCAN DFPT Γ-point phonons, permittivity and Born charges with their ground state (14 atoms, 36 k-points, further k-points of its own for the field's response): 56 s on 16 vCPUs (Intel Xeon).", "pydefect, finite-size charge corrections, 16 runs: 2 to 3 s each on 4 vCPUs, summing to 39 s.", "Its runs, timed or not, include those on the perfect crystal, and any on an element, but not those behind its hull of competing phases."]}}